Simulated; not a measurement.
{"formula": "CsBr2F", "space_group": "P4/mmm", "property": "Bader charges", "method": {"name": "r²SCAN+rVV10, with Bader's analysis of the density", "program": "our DFT code", "known_error": "In our tests on over 100 crystals, our DFT code's and VASP's mean charges of an element differed by 0.01 e in the median, and by about 0.3 e at most, in perchlorates, where our DFT code's match a calculation with all the electrons."}, "notes": ["A Bader charge is not an oxidation state: in a salt it's usually smaller, and in an alloy it also counts how the atoms share the space.", "Our own script averages the atoms' charges, and gives any maximum of the density on a bond between two like atoms of a non-metal or metalloid to those atoms.", "The remaining notes are on the crystal's structure and ground state.", "The gap of a halide in r²SCAN+rVV10 is typically 25 to 35% too narrow, by our tests."], "structure": {"cell": {"a": 4.199, "c": 7.296}, "sites": [["Cs", "1a", 0, 0, 0], ["Br", "2h", 0.5, 0.5, 0.3378], ["F", "1c", 0.5, 0.5, 0]], "relaxed_in": "r²SCAN+rVV10", "starting_structure": "a calculated one from the Materials Project"}, "values": {"mean_charges_e": {"Cs": 0.89, "Br": -0.06, "F": -0.77}, "mean_basin_volumes_Å3": {"Cs": 35.9, "Br": 36.3, "F": 14.4}}, "ground_state": {"method": "r²SCAN+rVV10", "program": "our DFT code", "energy_above_hull_meV_per_atom": 11, "magnetic_order": "none"}, "notes_on_the_results": {"notes": ["The basins leave out 5% of the cell, where the density is under 0.001 electrons per bohr³."]}, "run_times": {"this_property": ["Our DFT code, r²SCAN+rVV10 single point with Bader charges (4 atoms, 294 k-points): 6 s on 4 vCPUs (AMD EPYC)."]}}